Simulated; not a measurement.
{"formula": "Ag3Au2Sn", "space_group": "Fddd", "property": "Mössbauer parameters", "of": {"nucleus": "119Sn"}, "method": {"name": "r²SCAN", "program": "dft", "known_error": "In our tests its isomer shifts missed 27 measured ones by 0.12 mm/s on average, and its splittings were typically a quarter off, and too large for tin(II)."}, "notes": ["The parameters are for atoms at rest. Velocities are for the γ ray of 23.87 keV. The splitting has the sign of eQVzz, for the excited level's tabulated quadrupole moment Q of −132 mb (Stone, IAEA, INDC(NDS)-0833, 2021).", "The isomer shift is against CaSnO₃ or SnO₂, from the density at the nucleus by a straight line that is fitted to the measured shifts of 27 sites. How well it ranks similar crystals hasn't been tested.", "Spin–orbit coupling is left out, which can move the gradients at and beside Au and Sn. In our tests it moved some heavy elements' by next to nothing, and Bi's in Bi₂Se₃ by over half."], "structure": {"origin_choice": 2, "cell": {"a": 5.979, "b": 8.12, "c": 18.079}, "sites": [["Ag", "8a", 0.125, 0.125, 0.125], ["Ag", "16g", 0.125, 0.125, 0.4589], ["Au", "16g", 0.125, 0.125, 0.292], ["Sn", "8b", 0.125, 0.125, 0.625]], "relaxed_in": "r²SCAN", "starting_structure": "a calculated one from the Alexandria database"}, "values": {"sites": {"Sn": {"isomer_shift_mm_per_s": 2.11, "quadrupole_splitting_mm_per_s": 0.14}}}, "ground_state": {"method": "r²SCAN", "program": "dft", "energy_above_hull_meV_per_atom": 49, "magnetic_order": "none"}, "notes_on_the_results": {"notes": ["At Sn, a coarser mesh of k-points changes the quadrupole splitting by 0.04 mm/s.", "So its gradient, in 10²¹ V/m², isn't given as a value: Vzz = −1.72 along a (towards a neighbouring Ag) and η = 0.29.", "By Löwdin's projections, Sn's valence shell holds 1.66 s and 3.18 p electrons, of which the p orbital along the axis of Vzz holds 1.06 electrons, and the two across it 1.06 each on average. These counts move charge from anions to cations, so they compare only between sites with like neighbours, and to about 0.03 electron. In our tests an imbalance of under 0.2 electron followed the gradient poorly. In a few test crystals an s electron was worth about +3.6 mm/s of shift, and a p electron −0.4."]}, "run_times": {"this_property": ["r²SCAN single point with electric field gradients (12 atoms, 864 k-points): 19 s on 16 vCPUs (AMD EPYC).", "r²SCAN single point with electric field gradients (12 atoms, 384 k-points): 25 s on 4 vCPUs (AMD EPYC).", "r²SCAN single point (12 atoms, 384 k-points): 61 s on 4 vCPUs (AMD EPYC).", "Together these used 11 vCPU-minutes."]}}